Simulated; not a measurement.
{"formula": "Cs3In2Br7", "space_group": "I4/mmm", "property": "optical response and colour of a metal", "method": {"name": "r²SCAN+rVV10", "program": "dft", "known_error": "In our tests on 21 metals, its reflectance near 633 nm missed the measured one by 4 percentage points in the median, but by 19 to 28 in copper, TiN and AuAl₂, and in an earlier test by 38 in VN."}, "notes": ["The spectrum is that of independent particles, without local fields or spin–orbit coupling. The free electrons' damping isn't calculated, but taken as 0.1 eV. The transitions between bands are smeared by 0.1 eV, and their lifetimes, which would smooth peaks and dips, are left out.", "A reflectance is a flat surface's at normal incidence, and the colour is that of its mirror reflection in daylight. They and ε are means over polarisations. The film is free-standing and has that mean ε, and the sunlight is AM1.5G. The sphere is far smaller than the wavelength, and a value for a range is a mean over photon energy. The dip is the lowest clear local minimum from 390 to 750 nm, and its place is only rough.", "The lowest plasmon is taken as the first energy at which ε₁ rises through zero with an ε₂ under 2, or under 5 if that zero is sharp. The strongest peak of energy loss can lie far higher."], "caution": "Some of these results are doubtful; see the notes after them.", "values": {"unscreened_plasma_energy_of_free_electrons_eV": 2.34, "least_unscreened_plasma_energy_over_polarisations_eV": 0.05, "polarisation_of_plasmon_and_onset": "across c", "lowest_plasmon_eV": 1.52, "interband_onset_eV": 3.41, "width_of_clear_window_above_plasmon_eV": 1.9, "reflectance_percent": {"450 nm": 9, "550 nm": 6, "633 nm": 4, "650 nm": 3}, "permittivity_at_633_nm": {"ε1": 2.1, "ε2": 0.07}, "dip_in_reflectance": {"wavelength_nm": 710, "reflectance_percent": 2}, "interband_ε2": {"0.5 eV": 0.79, "0.75 eV": 7.6, "1 eV": 0.02, "1.25 eV": 0.0, "1.5 eV": 0.0, "2 eV": 0.0, "3 eV": 0.24, "5 eV": 1.9}, "colour_CIELAB": {"L*": 28, "a*": -2, "b*": -13, "C*": 13}, "sunlight_absorbed_by_an_opaque_piece_percent": 70, "daylight_through_a_10_nm_film_percent": 99, "width_of_hyperbolic_range_eV": 0.34, "absorption_of_a_small_sphere_in_water_um2_per_um3": {"400 to 700 nm": 0.58, "700 to 1350 nm": 22}, "mean_interband_ε2_from_800_to_2500_nm": 1.9}, "structure": {"cell": {"a": 5.615, "c": 29.085}, "sites": [["Cs", "2a", 0, 0, 0], ["Cs", "4e", 0, 0, 0.181], ["In", "4e", 0, 0, 0.401], ["Br", "2b", 0, 0, 0.5], ["Br", "4e", 0, 0, 0.3033], ["Br", "8g", 0, 0.5, 0.096]], "relaxed_in": "r²SCAN+rVV10", "starting_structure": "a calculated one from the Alexandria database"}, "ground_state": {"method": "r²SCAN+rVV10", "program": "dft", "energy_above_hull_meV_per_atom": 43, "magnetic_order": "none"}, "notes_on_the_results": {"notes": ["The free electrons' plasma energy is 2.34 eV (2.9 across c and 0.1 along c). The plasmon is given for light polarised across c, where the crystal conducts best. With the transitions between bands, the lowest plasmon lies at 1.52 eV, where that polarisation's ε₁ rises through zero and ε₂, with the free electrons' part, is 0.23. By axis, the lowest plasmons are: 1.52 eV across c and 1.11 eV along c.", "Up to 8 eV, the mean ε₂ of the transitions between bands has local peaks of 9.1 at 0.7 eV and 2.6 at 4.8 eV. For light polarised across c, the ε₂ of the transitions between bands first reaches 1 at 3.41 eV. It stays under 1 from the plasmon up to 3.41 eV, which is a clear window of 1.90 eV.", "At 633 nm, depending on the polarisation, it reflects 1% across c and 8% along c, a contrast of 7 points.", "Between 0.5 and 5 eV, a small sphere of it in water absorbs with its most prominent peak at 0.96 eV, where its cross-section for each volume is 132 μm² per μm³ and ε is −3.6 + 0.25i for the polarisation that absorbs most. The sphere's plasmon needs ε₁ near −3.5 and a small ε₂.", "From 1.12 eV to 1.46 eV the crystal is hyperbolic: ε₁ is negative for one polarisation and positive for another, and in both larger in size than ε₂. The loss matters least at 1.12 eV, where ε is −3.0 + 0.58i across c and 0.10 + 0.00i along c. Its lower end is set by the positive ε₁, and just beyond it ε is −3.1 + 0.60i across c. Its upper end is set by the negative ε₁, and just beyond it ε is −0.24 + 0.26i across c. The next widest such range is from 0.30 to 0.62 eV.", "Along the direction that has next to no free electrons, ε₁ is negative near 0.9 eV, just above a strong transition between bands. Local fields would move that resonance up, and its lifetime, which the smearing here gives no far tail, would weaken it. So a contrast, a colour or a hyperbolic range that rests on it is unreliable.", "The remaining notes are on the crystal's structure and ground state.", "In our runs, under 1% of the halogen-rich crystals that began from a measured structure were metals without moments. So the real crystal may distort, split its valences or take moments, and have a gap, though HSE06 seldom opened one in such a metal's own structure."]}, "run_times": {"this_property": ["r²SCAN+rVV10 single point with independent-particle optics (12 atoms, 128 k-points, 64-point k-mesh for the optics, 172 bands, k·p interpolation between the k-points): 2.6 min on 4 vCPUs (Intel Xeon)."]}}